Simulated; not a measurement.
{"formula": "NiAs2O6", "space_group": "P-31m", "property": "magnetic ordering temperature, exchange couplings and magnons", "method": {"name": "r²SCAN+U (U = 2.4 eV on Ni) fit to collinear orders' energies, with a classical Monte Carlo", "program": "The DFT code and UppASD 6.0.2", "known_error": "On oxides and fluorides with a U it was mostly too low, and came within a quarter of the measured ordering temperature for 7 of 9 in our first test but only 1 of 11 in a second, where it gave 0.1 to 2 times the measured one, and it was far too high for a ferromagnetic iodide."}, "notes": ["The couplings are from the energies of collinear orders, with the relaxed crystal held. 18 runs were made, in cells of up to 36 atoms. The k-meshes have 30 to 75 points.", "The magnons are from linear spin-wave theory without anisotropy.", "The Curie–Weiss temperature is much rougher than an ordering temperature, and can have the wrong sign where couplings compete.", "A coupling's neighbours are the number of such pairs that an atom of its first site has, on average.", "With the same couplings, quantum spins S would have mean-field and Curie–Weiss temperatures (S + 1)/S times as large as these classical ones.", "With a U the couplings and magnons may still be too strong. Classical spins order too low, which can hide that in the temperature.", "The remaining notes are on the crystal's structure and ground state.", "In our tests on oxides of divalent Mn or Ni, the gap in r²SCAN with a U was mostly too narrow, by up to 1.8 eV.", "r²SCAN+U can choose the wrong magnetic order, or give one to a crystal that really has none."], "values": {"neel_temperature_K": 19, "mean_field_temperature_K": 25, "curie_weiss_temperature_K": -25, "model_keeps_the_order": true, "magnon_bandwidth_meV": 6.9, "fastest_magnon_speed_km_per_s": 4.4, "slowest_magnon_speed_km_per_s": 3.2, "mean_spins_with_what_they_induce_μB": {"Ni": 2.0}, "chief_couplings": [{"pair": "Ni–Ni", "distance_Å": 4.45, "neighbours": 2, "spins": "opposed", "J_meV": 0.03}, {"pair": "Ni–Ni", "distance_Å": 4.77, "neighbours": 6, "spins": "parallel", "J_meV": 0.04}, {"pair": "Ni–Ni", "distance_Å": 6.53, "neighbours": 6, "spins": "opposed", "J_meV": -1.11}, {"pair": "Ni–Ni", "distance_Å": 6.53, "neighbours": 6, "spins": "opposed", "J_meV": 0.02}, {"pair": "Ni–Ni", "distance_Å": 8.27, "neighbours": 6, "spins": "parallel", "J_meV": -0.04}]}, "structure": {"cell": {"a": 4.774, "c": 4.449}, "sites": [["Ni", "1a", 0, 0, 0], ["As", "2d", "1/3", "2/3", 0.5], ["O", "6k", 0.3621, 0, 0.2737]], "relaxed_in": "r²SCAN+U (U = 2.4 eV on Ni)", "starting_structure": "a calculated one from the Materials Project"}, "measured": ["The measured magnetic order is antiferromagnetic, with k = (0, 0, 1/2), by neutron diffraction, on a powder, at low temperature (Nakua and Greedan, Journal of Solid State Chemistry, 1995).", "The measured Néel temperature is 30 K (quoted by Reehuis et al., arXiv:1204.0102, 2012).", "A real order can be non-collinear, or repeat over a longer distance than any of the few arrangements that are calculated."], "ground_state": {"method": "r²SCAN+U", "program": "dft", "energy_above_hull_meV_per_atom": 0, "magnetic_order": "antiferromagnetic"}, "notes_on_the_results": {"notes": ["They are fitted to E = −Σ J e·e over pairs of unit vectors, so a positive J favours parallel spins. There are 6 couplings, out to 8.9 Å, which take in those of longer bonds. Of the couplings, 1 is too small to tell from none, and taken as none. The fit misses the energies by 0.01 meV per spin, where those energies span 6.5 meV per spin.", "All of one atom's couplings add up to: Ni +6.50 meV. In such a sum each counts as positive where it favours this order. In the model, parallel spins lie 6.5 meV per spin above this order, with the structure held.", "In the model this order is stable against every small turn, so no spiral, canting or other order lies lower."]}, "run_times": {"this_property": ["r²SCAN+U single point, 6 runs (18 atoms, spin-polarised): from 7 s (75 k-points) to 33 s (60 k-points) on 4 vCPUs, summing to 2.2 min.", "r²SCAN+U single point, 12 runs (36 atoms, spin-polarised): from 11 s to 55 s (both of those: 36 k-points) on 16 vCPUs, summing to 4.8 min.", "UppASD, classical Heisenberg Monte Carlo temperature scan with the model's ground state and spin waves (2 spins and 26 couplings per cell, supercells of some thousands of spins): 28 s on 16 vCPUs (AMD EPYC).", "Together these used 93 vCPU-minutes."]}}